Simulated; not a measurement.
{"formula": "BiRuF6", "space_group": "R-3", "property": "band gap and magnetic moments under pressure", "method": {"name": "r²SCAN, from cells of slightly less and more volume with the shape and atoms relaxed, at 0 K", "program": "dft", "known_error": "In our tests of r²SCAN on nine mostly stiff crystals without moments, the gap's dE/d ln V was on average 1.0 eV from the measured one and its dE/dP 7 meV per GPa, though a soft crystal's error per GPa can be many times that, and those tests say nothing of a magnet's slopes."}, "notes": ["The remaining notes are on the crystal's structure and ground state.", "The ground state's two gaps alone don't show whether spin–orbit coupling has inverted the bands.", "With spin–orbit coupling a gap in r²SCAN is usually too narrow, unless the bands are inverted, so it needn't be nearer the real one than the gap without.", "The magnetic orders were compared without spin–orbit coupling, which is strong on Ru, and can change which is lowest.", "r²SCAN can choose the wrong magnetic order, or give one to a crystal that really has none."], "caution": "Some of these results are doubtful; see the notes after them.", "structure": {"cell": {"a": 5.303, "c": 14.885}, "sites": [["Bi", "3a", 0, 0, 0], ["Ru", "3b", 0, 0, 0.5], ["F", "18f", -0.0047, 0.3025, 0.5788]], "relaxed_in": "r²SCAN", "starting_structure": "a calculated one, made by putting other elements into a structure from the Materials Project or the Crystallography Open Database and relaxing it with the learned potential PET-OMat"}, "values": {"gap_slope_with_pressure_meV_per_GPa": -29.2, "gap_slope_with_log_volume_eV": 0.58, "least_direct_gap_slope_with_log_volume_eV": 0.58, "log_moment_slope_with_log_volume": 0.1, "hydrostatic_bulk_modulus_GPa": 20.0}, "ground_state": {"method": "r²SCAN", "program": "dft", "energy_above_hull_meV_per_atom": 69, "band_gap_eV": 0.84, "band_gap_with_spin_orbit_eV": 0.11, "magnetic_order": "antiferromagnetic", "kind_of_order_is_decided_in_this_method": false}, "notes_on_the_results": {"notes": ["With 2% less and more volume (steps of 0.02 in ln V), and the shape and atoms relaxed, in the same magnetic order, the pressure changes by +0.45 and −0.35 GPa, which is a bulk modulus of 20.0 GPa. Each 1% of volume changes a by 0.54% and c by −0.07%.", "The r²SCAN gap changes by −12 meV when squeezed and by +11 meV when stretched, so dE/d ln V is 0.58 eV and dE/dP is −29.2 meV per GPa.", "The gap stays direct, so the least direct gap has nearly the same slope.", "The integral of the spin density's size, which is 0.14 μB per atom, changes by −0.21% when squeezed and by +0.21% when stretched, so d ln m/d ln V is 0.10.", "A slope of under 1 eV in the volume is within the method's error, so even its sign is unsure.", "Spin–orbit coupling more than halves the gap in r²SCAN, so these values, which leave it out, may be far off.", "The remaining notes are on the crystal's structure and ground state.", "The magnetic order is undecided, since the lowest states are too close to rank with confidence.", "The gap depends on the order: in r²SCAN and on the same k-points, another state, with a net moment of 1.0 μB per formula unit, has a gap that is 0.15 eV narrower.", "Without a U, the gap in r²SCAN of a compound with moments on an open d shell can be several times too narrow."]}, "run_times": {"this_property": ["r²SCAN relaxation in a fixed cell, 7 runs (16 atoms, 196 k-points, spin-polarised): from 12 s (1 step) to 24 s (4 steps) on 16 vCPUs (AMD EPYC), summing to 1.9 min.", "r²SCAN single point with band energies, 3 runs (16 atoms, 196 k-points, bands at 28 k-points, spin-polarised): 11 to 17 s each on 16 vCPUs (AMD EPYC), summing to 41 s.", "Together these used 42 vCPU-minutes."]}}